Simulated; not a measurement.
{"formula": "Zn3(BO3)(PO4)", "space_group": "Cm", "property": "effective masses", "method": {"name": "r²SCAN without spin–orbit coupling or phonons, as the bare bands' conductivity masses, averaged over each edge's carriers at 300 K", "program": "The DFT code and BoltzTraP2 26.3.1", "known_error": "In our tests against HSE06 with spin–orbit coupling, r²SCAN's mean masses were 8% off for the electrons of 12 semiconductors and 13% off for the holes of nine, which were mostly too light."}, "notes": ["A carrier's mass is the harmonic mean over directions.", "The distance to the next band is the least at one k-point, among the states within 0.1 eV of the edge.", "Coordinates of k are in the reciprocal axes of the conventional cell.", "The remaining notes are on the crystal's structure and ground state.", "The gap in r²SCAN is typically 20 to 30% too narrow, by our tests."], "values": {"electron_mass_mₑ": 0.45, "electron_masses_by_direction_mₑ": {"at 22° from a": 0.44, "at 22° from the normal to the ab plane": 0.44, "along b": 0.47}, "electron_density_of_states_mass_mₑ": 0.45, "effective_density_of_conduction_states_at_300_K_per_cm3": 7.5e+18, "conduction_bottom_at": "Γ", "distance_to_the_next_conduction_band_eV": 2.33, "hole_mass_mₑ": 2.3, "hole_masses_by_direction_mₑ": {"along b": 1.3, "at 7° from a": 2.8, "at 7° from the normal to the ab plane": 5.9}, "hole_density_of_states_mass_mₑ": 4.5, "effective_density_of_valence_states_at_300_K_per_cm3": 2.4e+20, "valence_top_at": "near k = (0.32, 0, 0.24)", "distance_to_the_next_valence_band_eV": 0.07}, "structure": {"cell": {"a": 9.728, "b": 12.738, "c": 4.891, "beta": 119.86}, "sites": [["Zn", "4b", 0, 0.1089, 0], ["Zn", "4b", 0.02, 0.363, 0.9975], ["Zn", "4b", 0.1911, 0.2493, 0.6926], ["B", "4b", 0.3603, 0.287, 0.3623], ["P", "2a", 0.1953, 0, 0.6936], ["P", "2a", 0.6498, 0, 0.6012], ["O", "2a", 0.0482, 0, 0.3604], ["O", "2a", 0.1471, 0, 0.9499], ["O", "2a", 0.5679, 0, 0.2373], ["O", "2a", 0.8303, 0, 0.7387], ["O", "4b", 0.0997, 0.4003, 0.7033], ["O", "4b", 0.2087, 0.2825, 0.3156], ["O", "4b", 0.2919, 0.1005, 0.7287], ["O", "4b", 0.3864, 0.2799, 0.1092], ["O", "4b", 0.4887, 0.294, 0.6639]], "relaxed_in": "r²SCAN", "starting_structure": "a measured one from the Crystallography Open Database"}, "ground_state": {"method": "r²SCAN", "program": "dft", "energy_above_hull_meV_per_atom": 5, "magnetic_order": "none"}, "run_times": {"this_property": ["r²SCAN single point with band energies, 5 runs (24 atoms, 45 k-points): from 34 s (bands at 69 k-points) to 1.8 min (bands at 320 k-points) on 16 vCPUs (AMD EPYC), summing to 4.7 min.", "r²SCAN single point with band energies (24 atoms, 45 k-points, bands at 1 k-point): 17 s on 4 vCPUs (AMD EPYC).", "BoltzTraP2, band interpolation and Boltzmann transport (24 atoms, 4 bands, 565 irreducible k-points): 6 s on 4 vCPUs (AMD EPYC).", "Together these used 76 vCPU-minutes."]}}